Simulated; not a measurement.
{"material": "amorphous SiO₂/largely crystalline HfO₂ with an oxide layer of Ra, at 3.6×10¹⁴ cations/cm²", "family": "thinner and thicker dipole layers between amorphous silica and largely crystalline hafnia", "design": {"dopant": "Ra", "codopant": null, "share": 50, "cations": 4}, "added_cations_1e14_per_cm2": {"Ra": 3.63}, "method": "Learned potentials made this structure. NEP89 quenched the two films, and PET-MAD relaxed them, and then, with every mass set to 25 u, melted the middle of the stack at 5000 K, held it at 3200 K for 4.5 ps, cooled it to 1400 K in 9 ps and then to 100 K, and relaxed it. r²SCAN at 500 eV (PAW, Γ point, dipole correction) then relaxed it for up to 12 steps, towards 0.12 eV/Å. Atoms tagged 0 stayed where the potentials put them, and those tagged 2 moved as one body. The undoped stacks' and crystalline oxides' values were calculated beforehand in the DFT code, with the same PAW files. A threshold shift is the vacuum step of a blank, which is the same stack with a layer of HfO₂, less this stack's. The blank's layer has as many cations as this one. What HSE06 adds to the blank is taken from a blank with eight. No cell was tested for whether bonds still join the silica to the hafnia.", "check_against_measurements": "At this dose the method failed its check. With La, Al and Y, mean shifts from the blank were 0.165 V off, where predicting no shift gives 0.166, though the three came out in the measured order. From the stack with no layer, which wasn't the check's zero, they were 0.05 V off. The measured values were interpolated or scaled from other doses, and the other elements and quantities are unchecked at this one. No measured shift was compared for Ra.", "limits": "There is no silicon channel, gate metal or fixed charge, and the layer was put at the interface by hand. The potentials have no explicit long-range electrostatics. PET-MAD's energies favour large dipoles more than r²SCAN's do, so it probably exaggerates differences between layers. The slab's free faces can set its gap. The melt's height is fixed by an assumed volume for each oxide, which the added thickness mostly repeats.", "note": "This is one small glass. Its step scatters from glass to glass by 0.6 to 1.2 V, depending on the layer, so only the mean of many is a prediction. A state's shares are as the DFT code divides it among the atoms, and another division would give other shares.", "zero_of_the_shifts": "The blank only adds HfO₂ to HfO₂, which should shift nothing, yet its vacuum step lies 0.21 ± 0.05 V from that of the stack with no layer, for an unknown cause. So the zero of these shifts is unsure by about that much, and those from the blank were mostly more negative than the measured ones.", "threshold_shift_of_all_cells_V": {"mean": -0.875, "standard_error": 0.082, "cells": 128, "mean_from_the_stack_with_no_layer": -0.662}, "r2SCAN": {"vacuum_step_hafnia_less_silica_eV": -0.176, "slab_gap_eV": 4.061, "highest_filled_state_shares": {"Si": 0.0, "O": 0.95, "Hf": 0.04, "Ra": 0.0}, "lowest_empty_state_shares": {"Si": 0.08, "O": 0.64, "Hf": 0.11, "Ra": 0.16}, "threshold_shift_V": -1.426, "largest_force_left_eV_per_angstrom": 0.114, "dopants": {"Ra": {"effective_coordination_number": 5.99, "oxygen_bond_angstrom": 2.818, "share_of_its_oxygens_on_Si": 0.5, "share_of_its_oxygens_on_Hf": 0.67}}, "Si_O_Si_bridges": 45, "oxygens_on_one_Si": 6, "O_O_bonds": 0}, "structure_from_the_learned_potentials": {"cell_angstrom": [10.5, 10.5, 28.0], "elements": "Si Si O O Si O O Si O Si Si Si O O O O Si Si O O O O Si O O O O O Si O Si O O O O O Si O Si O Si O O O O O O O O O Si O Si Si Si Si O Si O O O O O Si Si O O O O O O Si O O O O O O Hf O O O O O Hf O O Hf O Hf O O Hf O O O Hf Hf O Hf Hf O O Hf O O O O Hf Hf O Hf Hf Hf O O O O Hf O O O O O O O Hf O Hf Hf O O Hf O O O O Hf Hf Hf O Hf O O Ra O O O Ra O Ra Ra", "tags": "10011110111001011101001010100101101010011100011111101000111000010011101011221221211222222111112112122221121222212121111222111111212221212121112211111111", "positions_angstrom": [[8.293, 2.187, 11.303], [10.06, 7.42, 6.19], [2.42, 7.739, 7.328], [3.696, 8.122, 9.64], [0.6, 10.425, 13.454], [0.576, 3.394, 9.345], [6.114, 5.47, 10.187], [6.4, 3.985, 6.736], [5.858, 10.45, 10.642], [2.45, 1.495, 11.746], [7.224, 0.477, 13.898], [7.18, 6.887, 5.883], [9.618, 8.591, 7.242], [4.045, 1.316, 11.933], [2.889, 2.609, 8.252], [0.598, 9.298, 9.524], [0.579, 3.597, 10.929], [7.382, 4.624, 9.602], [6.654, 5.325, 5.794], [0.517, 5.175, 11.251], [2.307, 5.9, 5.532], [6.117, 7.909, 5.153], [4.798, 5.034, 11.115], [0.992, 3.598, 6.726], [3.988, 4.208, 9.945], [8.722, 7.001, 5.324], [9.811, 7.538, 11.098], [6.251, 1.048, 8.3], [8.091, 9.01, 7.606], [4.958, 4.263, 12.481], [3.432, 8.661, 8.178], [1.995, 0.721, 10.438], [1.884, 0.868, 13.136], [0.709, 1.144, 8.174], [7.374, 3.288, 10.567], [4.889, 4.062, 7.306], [9.525, 5.95, 11.389], [2.571, 5.163, 8.007], [4.986, 8.916, 5.778], [1.812, 8.024, 11.512], [1.497, 0.058, 9.046], [10.494, 9.938, 12.011], [0.806, 8.001, 5.286], [0.138, 6.085, 6.95], [6.625, 2.439, 6.155], [5.768, 0.003, 13.318], [8.263, 0.989, 10.238], [9.163, 5.672, 12.909], [9.797, 2.78, 11.585], [8.707, 5.435, 10.071], [3.406, 7.879, 11.179], [2.778, 10.134, 8.171], [0.391, 8.712, 11.018], [1.266, 2.675, 8.061], [3.678, 4.028, 8.372], [6.469, 0.862, 6.675], [3.938, 6.418, 11.547], [4.942, 10.443, 11.946], [7.798, 1.596, 12.761], [7.447, 4.266, 7.935], [7.717, 10.283, 6.619], [4.834, 8.659, 7.384], [3.55, 8.438, 5.091], [6.988, 0.268, 9.544], [1.484, 5.181, 6.781], [7.299, 7.582, 7.369], [1.904, 3.02, 11.702], [7.699, 9.393, 9.103], [8.015, 9.59, 14.2], [5.354, 0.035, 5.75], [4.079, 9.081, 12.037], [2.321, 7.546, 5.713], [2.645, 0.948, 19.281], [7.928, 2.82, 17.274], [3.687, 4.417, 22.858], [6.132, 7.911, 22.905], [7.853, 0.906, 19.121], [6.452, 6.159, 21.093], [7.568, 0.911, 21.373], [2.558, 7.872, 19.234], [3.731, 6.156, 20.897], [0.126, 9.866, 17.194], [10.334, 7.852, 18.85], [8.985, 9.659, 20.896], [7.569, 4.41, 21.379], [8.939, 7.912, 22.854], [3.686, 0.912, 22.848], [2.32, 7.908, 21.375], [6.127, 0.907, 22.898], [1.447, 4.229, 17.311], [4.989, 7.811, 18.526], [0.152, 2.503, 17.199], [9.134, 9.677, 18.804], [4.982, 5.533, 16.931], [8.933, 0.913, 22.85], [10.282, 4.675, 18.409], [9.58, 9.345, 15.519], [10.233, 6.159, 22.482], [10.268, 7.547, 16.086], [2.32, 4.41, 21.379], [4.985, 9.657, 22.477], [6.45, 2.661, 21.091], [1.205, 9.66, 21.095], [6.504, 4.389, 17.72], [10.383, 0.923, 19.14], [6.131, 4.406, 22.909], [1.264, 4.302, 15.341], [8.979, 2.664, 20.897], [4.982, 6.158, 22.485], [2.317, 0.911, 21.378], [3.73, 2.667, 20.899], [8.955, 6.266, 18.786], [7.572, 7.909, 21.379], [4.046, 2.637, 18.824], [1.201, 6.159, 21.088], [10.124, 0.708, 14.487], [5.141, 4.404, 19.196], [7.869, 7.992, 19.239], [9.264, 2.71, 18.771], [8.937, 4.417, 22.855], [3.733, 9.657, 20.893], [1.2, 2.66, 21.088], [5.276, 10.029, 16.98], [2.257, 6.227, 17.217], [2.587, 4.348, 19.124], [7.792, 5.903, 17.177], [1.372, 0.925, 17.759], [8.106, 9.822, 16.996], [10.232, 9.659, 22.484], [3.886, 6.115, 18.68], [0.882, 7.907, 22.905], [0.876, 0.911, 22.906], [4.982, 2.66, 22.484], [5.184, 0.937, 19.006], [0.88, 4.407, 22.905], [7.881, 4.422, 19.308], [3.689, 7.91, 22.847], [4.12, 9.629, 18.695], [10.231, 2.66, 22.482], [1.32, 8.019, 17.562], [6.945, 1.34, 15.228], [6.596, 0.966, 17.391], [6.456, 9.658, 21.085], [8.979, 6.161, 20.896], [6.207, 7.801, 16.151], [2.573, 9.674, 17.332], [2.704, 2.519, 17.214], [5.4, 2.707, 17.155], [9.311, 3.27, 14.831], [0.848, 9.081, 14.307], [4.297, 3.024, 14.627], [1.214, 6.413, 13.919]]}, "structure_after_r2SCAN": {"cell_angstrom": [10.5, 10.5, 28.0], "elements": "Si Si O O Si O O Si O Si Si Si O O O O Si Si O O O O Si O O O O O Si O Si O O O O O Si O Si O Si O O O O O O O O O Si O Si Si Si Si O Si O O O O O Si Si O O O O O O Si O O O O O O Hf O O O O O Hf O O Hf O Hf O O Hf O O O Hf Hf O Hf Hf O O Hf O O O O Hf Hf O Hf Hf Hf O O O O Hf O O O O O O O Hf O Hf Hf O O Hf O O O O Hf Hf Hf O Hf O O Ra O O O Ra O Ra Ra", "tags": "10011110111001011101001010100101101010011100011111101000111000010011101011221221211222222111112112122221121222212121111222111111212221212121112211111111", "positions_angstrom": [[8.359, 2.264, 11.216], [10.06, 7.42, 6.19], [2.42, 7.739, 7.328], [3.718, 8.133, 9.632], [0.715, 10.595, 13.426], [0.562, 3.444, 9.298], [6.137, 5.549, 10.115], [6.4, 3.985, 6.736], [6.012, 10.483, 10.694], [2.52, 1.594, 11.646], [7.213, 0.679, 13.819], [7.18, 6.887, 5.883], [9.618, 8.591, 7.242], [4.116, 1.412, 11.725], [2.889, 2.609, 8.252], [0.624, 9.29, 9.524], [0.605, 3.677, 10.881], [7.417, 4.713, 9.565], [6.654, 5.325, 5.794], [0.502, 5.246, 11.207], [2.307, 5.9, 5.532], [6.117, 7.909, 5.153], [4.86, 5.091, 11.081], [0.992, 3.598, 6.726], [4.025, 4.262, 9.922], [8.722, 7.001, 5.324], [9.855, 7.615, 11.176], [6.251, 1.048, 8.3], [8.091, 9.01, 7.606], [5.083, 4.305, 12.418], [3.432, 8.661, 8.178], [1.993, 0.749, 10.41], [2.013, 1.016, 13.077], [0.709, 1.144, 8.174], [7.448, 3.398, 10.535], [4.889, 4.062, 7.306], [9.512, 6.018, 11.333], [2.571, 5.163, 8.007], [4.986, 8.916, 5.778], [1.881, 8.075, 11.529], [1.498, 0.061, 9.044], [10.611, 10.018, 12.009], [0.806, 8.001, 5.286], [0.138, 6.085, 6.95], [6.625, 2.439, 6.155], [5.711, 0.217, 13.341], [8.348, 1.106, 10.095], [9.032, 5.676, 12.797], [9.858, 2.833, 11.54], [8.731, 5.576, 9.964], [3.47, 7.932, 11.187], [2.778, 10.134, 8.171], [0.458, 8.762, 11.047], [1.266, 2.675, 8.061], [3.678, 4.028, 8.372], [6.469, 0.862, 6.675], [4.023, 6.48, 11.554], [4.994, 10.548, 11.92], [7.808, 1.676, 12.622], [7.447, 4.266, 7.935], [7.717, 10.283, 6.619], [4.834, 8.659, 7.384], [3.55, 8.438, 5.091], [7.058, 0.311, 9.531], [1.484, 5.181, 6.781], [7.299, 7.582, 7.369], [1.974, 3.112, 11.561], [7.737, 9.414, 9.101], [8.007, 9.796, 14.091], [5.354, 0.035, 5.75], [4.159, 9.161, 12.0], [2.321, 7.546, 5.713], [2.713, 1.312, 19.103], [7.965, 3.176, 17.098], [3.762, 4.792, 22.666], [6.207, 8.286, 22.714], [7.917, 1.278, 18.951], [6.527, 6.534, 20.901], [7.644, 1.286, 21.181], [2.607, 8.232, 19.04], [3.806, 6.531, 20.705], [0.161, 10.205, 17.052], [10.4, 8.215, 18.71], [9.06, 10.034, 20.704], [7.644, 4.785, 21.187], [9.014, 8.286, 22.662], [3.76, 1.287, 22.656], [2.395, 8.283, 21.183], [6.202, 1.282, 22.706], [1.501, 4.556, 17.122], [5.027, 8.166, 18.328], [0.196, 2.856, 17.034], [9.184, 10.029, 18.642], [4.978, 5.873, 16.751], [9.008, 1.288, 22.658], [10.318, 5.055, 18.179], [9.571, 9.639, 15.435], [10.308, 6.534, 22.29], [10.162, 7.833, 16.031], [2.395, 4.785, 21.188], [5.06, 10.032, 22.285], [6.526, 3.036, 20.899], [1.28, 10.035, 20.903], [6.528, 4.747, 17.533], [10.444, 1.291, 18.987], [6.206, 4.781, 22.717], [1.44, 4.512, 15.161], [9.054, 3.039, 20.705], [5.057, 6.533, 22.293], [2.392, 1.286, 21.186], [3.805, 3.042, 20.707], [8.992, 6.639, 18.549], [7.647, 8.284, 21.187], [4.104, 2.986, 18.635], [1.276, 6.534, 20.896], [10.167, 0.926, 14.331], [5.197, 4.772, 19.024], [7.929, 8.363, 19.05], [9.307, 3.092, 18.574], [9.012, 4.792, 22.663], [3.808, 10.032, 20.701], [1.275, 3.035, 20.896], [5.317, 10.392, 16.798], [2.254, 6.589, 16.997], [2.643, 4.702, 18.92], [7.785, 6.26, 16.983], [1.407, 1.275, 17.61], [8.135, 10.177, 16.852], [10.307, 10.033, 22.292], [3.936, 6.473, 18.469], [0.957, 8.282, 22.713], [0.951, 1.286, 22.715], [5.057, 3.034, 22.292], [5.252, 1.295, 18.844], [0.955, 4.782, 22.713], [7.933, 4.8, 19.112], [3.764, 8.285, 22.655], [4.183, 9.987, 18.491], [10.306, 3.035, 22.29], [1.367, 8.378, 17.409], [7.021, 1.633, 15.089], [6.648, 1.308, 17.232], [6.531, 10.033, 20.893], [9.054, 6.536, 20.705], [6.188, 8.122, 15.873], [2.611, 10.038, 17.158], [2.753, 2.838, 17.043], [5.439, 3.047, 16.972], [9.258, 3.495, 14.661], [0.99, 9.323, 14.363], [4.14, 3.12, 14.546], [1.065, 6.66, 13.922]]}, "run_times": ["melt and quench of 2 cells with the learned potential PET-MAD, 64 runs (152 atoms): 1,861 to 4,522 s each on 4 vCPUs (AMD EPYC, Intel Xeon).", "r²SCAN relaxation, 128 runs (152 atoms): 225 to 1,373 s each on 16 vCPUs (AMD EPYC, Intel Xeon).", "HSE06 single point, 4 runs (152 atoms): 377 to 443 s each on 16 vCPUs (AMD EPYC)."]}